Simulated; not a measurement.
{"formula": "C12H11N3OS", "space_group": "P-1", "property": "effective masses", "method": {"name": "r²SCAN+rVV10 without spin–orbit coupling or phonons, as the bare bands' conductivity masses, averaged over each edge's carriers at 300 K", "program": "The DFT code and BoltzTraP2 26.3.1"}, "notes": ["A carrier's mass is the harmonic mean over directions.", "The distance to the next band is the least at one k-point, among the states within 0.1 eV of the edge.", "A density-of-states mass gives the effective density of states at 300 K, and can lie under the conductivity mass where a band isn't parabolic.", "Values are capped at 50 mₑ. A heavier mass is only rough, and the interpolation's noise can make it far too light.", "Coordinates of k are in the reciprocal axes of the conventional cell.", "The remaining notes are on the crystal's structure and ground state.", "In a crystal of molecules, the gap in r²SCAN+rVV10 was typically 35 to 45% narrower than by G₀W₀ in our tests."], "structure": {"cell": {"a": 3.733, "b": 10.534, "c": 14.204, "alpha": 75.49, "beta": 83.19, "gamma": 79.43}, "sites": [["C", "2i", 0.0028, 0.1752, 0.222], ["C", "2i", 0.0114, 0.3329, 0.7449], ["C", "2i", 0.0592, 0.7303, 0.6397], ["C", "2i", 0.1202, 0.7168, 0.7368], ["C", "2i", 0.1227, 0.1486, 0.4108], ["C", "2i", 0.1654, 0.707, 0.1585], ["C", "2i", 0.184, 0.2297, 0.6908], ["C", "2i", 0.2127, 0.6281, 0.5834], ["C", "2i", 0.2191, 0.8323, 0.1061], ["C", "2i", 0.2425, 0.0481, 0.3619], ["C", "2i", 0.3954, 0.8329, 0.0124], ["C", "2i", 0.4764, 0.7085, -0.0055], ["H", "2i", 0.0491, 0.8184, 0.8529], ["H", "2i", 0.0852, 0.2546, 0.6179], ["H", "2i", 0.1267, 0.1315, 0.7284], ["H", "2i", 0.1388, 0.9198, 0.1354], ["H", "2i", 0.1699, 0.1342, 0.4868], ["H", "2i", 0.2657, 0.6255, 0.7786], ["H", "2i", 0.325, 0.4333, 0.5823], ["H", "2i", 0.3869, 0.953, 0.3995], ["H", "2i", 0.3873, 0.3201, 0.0701], ["H", "2i", 0.4801, 0.2255, 0.6816], ["H", "2i", 0.4603, 0.921, 0.9597], ["O", "2i", 0.3635, 0.6631, 0.5006], ["N", "2i", 0.0115, 0.4592, 0.7117], ["N", "2i", 0.185, 0.0597, 0.2689], ["N", "2i", 0.1894, 0.4988, 0.6227], ["S", "2i", 0.3358, 0.5906, 0.0909]], "relaxed_in": "r²SCAN+rVV10", "starting_structure": "a measured one from the Crystallography Open Database"}, "values": {"electron_mass_mₑ": 5.8, "electron_masses_by_direction_mₑ": {"at 8° from a": 3.7, "at 16° from c": 6.2, "at 16° from the normal to the ac plane": 12}, "electron_density_of_states_mass_mₑ": 4.4, "effective_density_of_conduction_states_at_300_K_per_cm3": 2.3e+20, "conduction_bottom_at": "zone-boundary point k = (0.5, 0, 0.5)", "distance_to_the_next_conduction_band_eV": 0.01, "hole_mass_mₑ": 23, "hole_masses_by_direction_mₑ": {"at 2° from a": 9.1, "at 7° from c": "over 50", "at 6° from the normal to the ac plane": "over 50"}, "hole_density_of_states_mass_mₑ": 11, "effective_density_of_valence_states_at_300_K_per_cm3": 8.7e+20, "valence_top_at": "zone-boundary point k = (0.5, 0, 0.5)", "distance_to_the_next_valence_band_eV": 0.06}, "ground_state": {"method": "r²SCAN+rVV10", "program": "dft", "energy_above_hull_meV_per_atom": 255, "magnetic_order": "none"}, "notes_on_the_results": {"notes": ["Holes, whose edge lies at the zone-boundary point k = (0.5, 0, 0.5): 9.06 mₑ at 2° from a, 60 at 7° from c and 190 at 6° from the normal to the ac plane, with a harmonic mean of 22.7. Their density-of-states mass, with all bands and valleys, is 10.7 mₑ. At the edge's own wavevector, the next band lies 0.09 eV lower. Among the states within 0.1 eV of the edge, that vertical distance falls to about 0.06 eV.", "The remaining notes are on the crystal's structure and ground state.", "Its volume ends 7% smaller than in the measured structure from which it began. The calculation leaves out thermal and zero-point expansion."], "on_the_method": {"known_error": "We have no test on crystals of molecules or on bands as narrow as its electrons' and holes', whose masses depend strongly on the functional, and whose real carriers often hop as small polarons."}}, "run_times": {"this_property": ["r²SCAN+rVV10 single point with band energies, 6 runs (56 atoms, 20 k-points): from 11 s (bands at 1 k-point) to 57 s (bands at 320 k-points) on 16 vCPUs (Intel Xeon), summing to 3.6 min.", "BoltzTraP2, band interpolation and Boltzmann transport (56 atoms, 6 bands, 209 irreducible k-points): 5 s on 4 vCPUs (Intel Xeon).", "Together these used 58 vCPU-minutes."]}}